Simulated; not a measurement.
{"material": "amorphous Mg₅₆Cu₂₃P₂₁", "family": "amorphous metals", "design": {"base": "Mg", "second": "P", "second_percent": 21, "third": "Cu", "third_percent": 23, "fourth": null, "fourth_percent": 0}, "nominal_atomic_percent": {"Cu": 23.0, "Mg": 56.0, "P": 21.0}, "method": "One cell of this glass, which learned potentials quenched from the melt and DFT then relaxed. One cell's values scatter about the glass's. So fast a quench leaves more disorder than a real glass has, and the composition may really crystallise or unmix. VASP then calculated the cells in r²SCAN at one k-point, without spin. A cell counts as relaxed if no force is over 0.15 eV/Å. A learned potential proposes how the ions follow a strain, and directions in which it slides are pinned. That can leave one cell's modulus a fifth too high. The moduli are Voigt's averages, an upper bound. Neighbours are counted within the mean of their solid-angle shells (but within 0.4 Å of the sum of their covalent radii for a pair of B or P with B, Si, P or Ge), and their means are over the atoms. The mean bond length averages each kind of bond's median. The formation energy is from the elements' crystals and molecules, whose runs had their own cutoff and k-meshes, with no correction.", "check_against_measurements": {"summary": "Against measurements on amorphous metals, this method's mean error, and its root-mean-square error in a change, were: density 3% high and 9% (31 cases); Young's modulus 9% low and 17% (58 cases, and 2 with no value). Over amorphous materials of all sorts, they were 1% high and 2% for 50 bond lengths, and 1% high and 13% for 53 coordination numbers. No formation energy or thermal conductivity was compared. Magnetisations were compared almost only for alloys rich in Fe, Co and Ni. The spins start parallel, so a dilute alloy can keep a moment here and really be no ferromagnet, as Co₄₅Y₅₅ did, with 0.12 T.", "properties": {"density": {"bar": "missed, with an error in a change of 9%, against a bar of 5.5% and 80% for predicting no change", "least_change_taken_as_resolved": "10%"}, "Young's modulus": {"bar": "missed, with an error in a change of 17% (20% among films), against a bar of 11% and 81% for predicting no change", "least_change_taken_as_resolved": "22%"}}}, "caution": "Some of these results are doubtful; see the notes after them.", "atoms_in_the_cell": {"Cu": 23, "Mg": 56, "P": 21}, "density_g_per_cm3": 3.093, "mean_coordination": 10.52, "mean_bond_length_angstrom": 2.865, "formation_energy_ev_per_atom": -0.304, "failures": ["It gave no elastic constants. They came out unstable, which this method's noise can cause."], "structure_from_the_learned_potential": {"cubic_cell_side_angstrom": 12.316, "positions_angstrom": {"Cu": [[9.566, 3.627, 0.296], [9.253, 3.89, 5.419], [9.94, 0.986, 8.796], [3.633, 11.328, 3.61], [4.472, 8.074, 5.666], [1.026, 1.389, 10.904], [12.231, 1.77, 2.364], [10.272, 3.139, 10.343], [7.73, 0.621, 2.927], [9.779, 3.508, 7.954], [0.362, 1.215, 4.62], [10.697, 0.825, 11.123], [11.808, 2.621, 0.15], [5.793, 3.484, 8.733], [8.394, 1.843, 11.475], [6.346, 10.884, 3.205], [7.972, 2.446, 9.145], [2.693, 9.379, 4.763], [1.756, 0.167, 2.834], [4.73, 6.246, 4.029], [8.936, 1.586, 6.602], [8.841, 10.918, 2.554], [7.454, 3.554, 6.983]], "Mg": [[11.291, 5.369, 9.021], [11.408, 11.55, 3.168], [5.133, 6.561, 8.963], [11.126, 12.261, 6.554], [12.163, 2.239, 8.857], [8.403, 11.762, 10.21], [8.451, 9.174, 7.392], [2.155, 8.447, 7.048], [6.928, 2.283, 4.75], [2.078, 4.235, 6.788], [8.149, 11.599, 5.096], [8.332, 4.838, 10.042], [11.492, 3.08, 6.04], [7.968, 5.736, 0.841], [7.459, 2.809, 1.612], [4.542, 8.852, 3.054], [11.701, 11.226, 9.817], [5.434, 9.676, 8.697], [9.902, 1.545, 4.14], [7.272, 9.166, 1.321], [1.972, 11.673, 5.766], [2.414, 1.886, 0.915], [1.635, 6.555, 0.964], [2.942, 1.761, 8.799], [10.233, 10.478, 0.336], [10.944, 5.962, 5.123], [1.923, 6.86, 4.527], [10.5, 4.0, 2.759], [1.708, 9.057, 11.238], [2.035, 6.319, 9.108], [11.019, 5.692, 0.366], [5.129, 0.879, 2.664], [3.766, 11.084, 0.961], [7.579, 5.069, 3.956], [4.908, 12.116, 10.437], [7.822, 8.073, 10.779], [5.223, 4.603, 6.34], [11.293, 8.172, 7.517], [2.43, 10.785, 8.88], [12.279, 9.439, 5.045], [5.054, 10.749, 5.603], [4.868, 3.942, 11.219], [8.349, 6.039, 6.945], [0.379, 12.094, 0.512], [6.422, 1.056, 7.613], [4.823, 3.887, 2.656], [1.302, 3.989, 2.824], [4.734, 6.609, 0.658], [7.317, 8.649, 4.481], [9.833, 1.037, 1.241], [1.39, 3.963, 11.088], [10.554, 8.41, 2.771], [1.435, 9.758, 2.485], [7.055, 12.12, 0.568], [11.003, 8.263, 10.793], [3.042, 1.911, 4.529]], "P": [[2.429, 11.919, 11.152], [9.841, 8.282, 5.306], [9.444, 7.347, 8.979], [9.46, 7.9, 0.506], [8.594, 11.716, 7.625], [0.459, 6.444, 11.021], [3.154, 4.431, 0.747], [0.572, 6.272, 6.946], [12.22, 6.213, 2.817], [4.369, 11.945, 7.823], [3.648, 4.34, 8.814], [6.404, 6.94, 2.669], [6.356, 6.044, 11.121], [3.132, 8.551, 0.937], [6.257, 1.893, 10.617], [3.308, 8.425, 9.306], [6.538, 10.227, 11.117], [3.276, 4.598, 4.591], [1.319, 1.812, 6.681], [6.284, 7.829, 6.966], [0.317, 10.374, 7.502]]}}, "structure_relaxed_by_dft": {"cubic_cell_side_angstrom": 12.309, "positions_angstrom": {"Cu": [[9.546, 3.685, 0.268], [9.272, 3.873, 5.381], [9.89, 1.003, 8.841], [3.693, 11.302, 3.661], [4.446, 7.993, 5.603], [0.882, 1.45, 10.957], [0.012, 1.792, 2.426], [10.235, 3.165, 10.318], [7.734, 0.618, 2.951], [9.756, 3.53, 7.933], [0.352, 1.035, 4.697], [10.674, 0.827, 11.14], [11.789, 2.65, 0.251], [5.692, 3.512, 8.612], [8.37, 1.877, 11.458], [6.36, 10.853, 3.279], [7.933, 2.51, 9.136], [2.687, 9.389, 4.781], [1.746, 0.056, 2.847], [4.704, 6.228, 3.966], [8.927, 1.551, 6.606], [8.837, 10.919, 2.536], [7.443, 3.559, 6.965]], "Mg": [[11.26, 5.385, 8.965], [11.396, 11.553, 3.093], [5.089, 6.497, 8.967], [11.123, 12.257, 6.67], [12.118, 2.265, 8.824], [8.357, 11.787, 10.214], [8.421, 9.17, 7.336], [2.154, 8.472, 7.038], [6.97, 2.251, 4.782], [2.15, 4.202, 6.794], [8.157, 11.553, 5.113], [8.334, 4.889, 10.033], [11.516, 3.065, 6.053], [7.957, 5.749, 0.797], [7.444, 2.786, 1.561], [4.547, 8.834, 3.042], [11.768, 11.28, 9.871], [5.413, 9.637, 8.755], [9.919, 1.511, 4.148], [7.235, 9.155, 1.325], [2.167, 11.658, 5.95], [2.449, 1.875, 0.924], [1.679, 6.57, 0.935], [2.863, 1.675, 8.873], [10.185, 10.536, 0.277], [10.962, 5.939, 5.06], [1.934, 6.868, 4.52], [10.551, 3.963, 2.724], [1.706, 8.932, 11.22], [1.989, 6.311, 9.081], [10.996, 5.747, 0.408], [5.119, 0.839, 2.668], [3.598, 11.163, 0.964], [7.615, 4.99, 3.815], [4.898, 12.098, 10.456], [7.824, 8.085, 10.78], [5.319, 4.679, 6.211], [11.272, 8.14, 7.429], [2.46, 10.722, 8.928], [12.301, 9.59, 5.072], [5.082, 10.594, 5.66], [4.929, 3.948, 11.213], [8.339, 6.019, 6.962], [0.4, 12.09, 0.519], [6.41, 1.049, 7.671], [4.829, 3.867, 2.622], [1.35, 4.062, 2.726], [4.759, 6.634, 0.635], [7.256, 8.56, 4.524], [9.831, 1.078, 1.253], [1.471, 3.986, 11.088], [10.611, 8.457, 2.752], [1.467, 9.687, 2.498], [7.036, 12.098, 0.583], [10.999, 8.281, 10.781], [2.914, 1.917, 4.439]], "P": [[2.404, 12.053, 11.068], [9.816, 8.245, 5.252], [9.442, 7.397, 8.96], [9.436, 7.977, 0.519], [8.538, 11.717, 7.633], [0.431, 6.437, 11.016], [3.197, 4.475, 0.741], [0.609, 6.258, 6.882], [12.262, 6.272, 2.793], [4.355, 11.899, 7.81], [3.539, 4.295, 8.933], [6.431, 6.925, 2.647], [6.35, 6.073, 11.091], [3.171, 8.581, 0.903], [6.228, 1.881, 10.521], [3.289, 8.381, 9.297], [6.532, 10.218, 11.104], [3.284, 4.548, 4.561], [1.338, 1.789, 6.714], [6.229, 7.801, 7.012], [0.296, 10.346, 7.579]]}}, "notes_on_the_results": {"known_limit": "A later test found that the cells of amorphous Mg₅₆Cu₂₃P₂₁ have partly unmixed. On average, Cu is 36% of the atoms in a cell's richer half and 8% in the other, where a random mix would give about 30% and 16%. The means over the cells may therefore depend on their size, and needn't be a uniform film's. This method's moduli of metallic glasses are probably too high for r²SCAN, because DFT's stresses are taken along the ions' moves that a learned potential proposes. "}, "run_times": ["melt and quench on the learned potential PET-MAD-S 1.6 (with VASP's single points, to correct its pressure), 6 runs (100 atoms): 5,628 to 6,169 s each on 4 vCPUs (AMD EPYC).", "r²SCAN relaxation in VASP, 6 runs (100 atoms): 275 to 1,453 s each on 16 vCPUs (AMD EPYC, Intel Xeon).", "r²SCAN elastic constants in VASP, with no result: 2,001 s on 16 vCPUs (AMD EPYC).", "r²SCAN elastic constants in VASP, 5 runs (100 atoms): 1,122 to 2,193 s each on 16 vCPUs (AMD EPYC, Intel Xeon)."]}